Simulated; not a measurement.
{"material": "amorphous SiO₂/largely crystalline HfO₂ with an oxide layer of 75% Dy and 25% Zr", "family": "dipole layers between amorphous silica and largely crystalline hafnia", "design": {"dopant": "Dy", "codopant": "Zr", "share": 25}, "added_cations_1e14_per_cm2": {"Dy": 5.44, "Zr": 1.81}, "method": "Learned potentials made this structure. NEP89 quenched the two films, and PET-MAD relaxed them, and then, with every mass set to 25 u, melted the middle of the stack at 5000 K, held it at 3200 K for 4.5 ps, cooled it to 1400 K in 9 ps and then to 100 K, and relaxed it. r²SCAN in our DFT code at 500 eV (PAW, Γ point, dipole correction) then relaxed it for up to 12 steps, towards 0.12 eV/Å. Atoms tagged 0 stayed where the potentials put them, and those tagged 2 moved as one body. The undoped stacks' and crystalline oxides' values were calculated beforehand in our DFT code, with the same PAW files. A threshold shift is the vacuum step of a blank, which is the same stack with a layer of HfO₂, less this stack's. The learned potential is poor for open 4f shells, so it melted Y in place of Dy, and only the DFT relaxation tells the two apart. There Dy is trivalent, with its 4f electrons held in the core, so their levels are left out of the gap.", "check_against_measurements": "This method missed its check: for six elements, differences between mean shifts were 0.32 V off, where 0.25 was allowed and predicting no change gives 0.44. That supports a large change's direction, and not its size. The other quantities are unchecked. Measured with Dy alone, in other stacks: about −0.25 V from a 1 nm cap, of which an unknown share reached the interface (Van Elshocht et al., Journal of Vacuum Science and Technology B 27, 209, 2009). No measured shift was compared for Zr.", "limits": "There is no silicon channel, gate metal or fixed charge, and the layer was put at the interface by hand. The potentials have no explicit long-range electrostatics. PET-MAD's energies favour large dipoles more than r²SCAN's do, so it probably exaggerates differences between layers. The slab's free faces can set its gap. The melt's height is fixed by an assumed volume for each oxide, which the added thickness mostly repeats.", "note": "This is one small glass. Its step scatters from glass to glass by 0.6 to 1.2 V, depending on the layer, so only the mean of many is a prediction. A state's shares are as our DFT code divides it among the atoms, and another division would give other shares.", "caution": "Some of these results are doubtful; see the notes after them.", "zero_of_the_shifts": "The blank only adds HfO₂ to HfO₂, which should shift nothing, yet its vacuum step lies 0.26 ± 0.05 V from that of the stack with no layer, for an unknown cause. So the zero of these shifts is unsure by about that much, and those from the blank were mostly more negative than the measured ones.", "threshold_shift_of_all_cells_V": {"mean": -0.361, "standard_error": 0.074, "cells": 127, "mean_from_the_stack_with_no_layer": -0.1}, "r2SCAN": {"vacuum_step_hafnia_less_silica_eV": -1.195, "slab_gap_eV": 3.872, "highest_filled_state_shares": {"O": 0.96, "Si": 0.02, "Hf": 0.0, "Dy": 0.02, "Zr": 0.0}, "lowest_empty_state_shares": {"O": 0.41, "Si": 0.0, "Hf": 0.58, "Dy": 0.01, "Zr": 0.0}, "threshold_shift_V": 0.227, "largest_force_left_eV_per_angstrom": 1.638, "dopants": {"Dy": {"effective_coordination_number": 4.92, "oxygen_bond_angstrom": 2.257, "share_of_its_oxygens_on_Si": 0.76, "share_of_its_oxygens_on_Hf": 0.24}, "Zr": {"effective_coordination_number": 5.72, "oxygen_bond_angstrom": 2.09, "share_of_its_oxygens_on_Si": 0.25, "share_of_its_oxygens_on_Hf": 0.67}}, "Si_O_Si_bridges": 39, "oxygens_on_one_Si": 18, "O_O_bonds": 0}, "structure_from_the_learned_potentials": {"cell_angstrom": [10.5, 10.5, 29.0], "elements": "O O O Si O O Si O O Si Si Si O O Si Si O Si O Si O Si Si Si O O Si O Si O O O Si Si O O Si O O Si O O Si O O O O O O O O O O Si O Si Si O O Si O O O O O O O O Si O O O O Hf Hf O O O O O O O O Hf Hf O O Hf O O O Hf O O O O Hf Hf O O O O Hf O Hf O O O Hf O Hf Hf O O O O O Hf Hf Hf O O O Hf Hf O O Hf O Hf O O O Hf O Hf O O O O Hf O Hf O Dy O O O O O O Zr Zr Dy O O O Dy Dy Dy O O O Dy O", "tags": "011011110011110001000010000011011101011110111101000011001110011110001010212112212221211212111111112222111222212212111221122122111222221121122211111111111111111111111", "positions_angstrom": [[9.99, 1.163, 5.21], [7.174, 1.254, 10.862], [3.558, 1.367, 15.656], [6.334, 0.602, 7.0], [10.296, 8.286, 9.133], [7.002, 8.869, 16.188], [6.953, 2.849, 11.093], [0.431, 9.545, 11.171], [8.33, 4.993, 7.703], [7.31, 4.896, 8.967], [0.188, 1.725, 9.097], [3.562, 7.748, 9.047], [8.24, 9.41, 10.433], [0.584, 3.045, 9.912], [10.016, 8.405, 7.591], [2.273, 7.023, 6.82], [2.165, 5.665, 5.922], [7.532, 9.428, 14.618], [5.89, 4.426, 8.286], [10.462, 2.546, 5.999], [2.137, 4.033, 7.992], [7.879, 7.685, 5.777], [4.27, 3.854, 11.512], [8.198, 4.75, 6.086], [9.816, 9.944, 7.09], [5.176, 10.099, 6.448], [4.969, 8.501, 6.67], [7.59, 0.715, 5.982], [7.212, 4.144, 14.132], [7.151, 6.182, 9.884], [8.616, 7.689, 7.214], [3.915, 3.158, 12.929], [0.252, 6.242, 11.496], [9.659, 8.691, 10.528], [2.608, 6.528, 8.345], [7.798, 3.666, 9.977], [9.007, 10.452, 5.765], [4.78, 5.348, 11.877], [2.914, 4.103, 10.589], [7.85, 0.339, 9.734], [2.971, 9.786, 11.502], [3.49, 7.952, 6.226], [2.069, 0.586, 15.774], [5.374, 2.991, 10.724], [9.298, 1.015, 9.468], [6.206, 3.301, 15.111], [8.546, 9.016, 5.013], [9.472, 7.339, 11.383], [6.987, 0.029, 8.365], [0.841, 7.789, 6.869], [8.214, 6.169, 5.243], [1.482, 3.083, 5.639], [4.062, 7.772, 13.134], [4.135, 8.597, 11.719], [6.249, 7.796, 5.932], [5.566, 3.624, 6.887], [1.64, 4.233, 9.58], [6.981, 8.191, 13.706], [1.418, 0.711, 9.48], [2.477, 4.132, 6.407], [10.492, 2.224, 7.582], [8.716, 4.309, 14.783], [5.636, 8.958, 11.428], [2.498, 9.0, 9.092], [10.202, 5.301, 12.668], [5.664, 2.043, 7.2], [4.088, 3.887, 6.259], [4.992, 8.235, 8.259], [1.86, 9.891, 10.296], [6.736, 4.058, 5.839], [0.735, 5.522, 10.102], [9.41, 3.754, 5.656], [3.582, 0.409, 21.973], [8.97, 0.36, 19.822], [2.169, 5.666, 22.458], [3.626, 5.894, 15.287], [2.497, 9.066, 20.287], [8.79, 2.167, 23.938], [8.792, 9.163, 23.939], [0.113, 7.48, 18.356], [1.054, 0.416, 22.173], [6.305, 3.917, 22.173], [0.732, 9.167, 23.985], [6.493, 5.616, 18.777], [10.086, 0.415, 23.565], [10.123, 2.094, 20.124], [5.36, 7.202, 18.113], [2.17, 9.166, 22.458], [2.488, 5.652, 20.214], [8.791, 5.667, 23.94], [1.217, 5.492, 16.567], [9.157, 3.918, 19.904], [7.622, 2.212, 20.289], [7.856, 7.231, 18.343], [7.698, 5.631, 20.379], [4.967, 9.313, 19.413], [3.904, 7.422, 19.734], [6.598, 2.344, 18.582], [8.833, 7.41, 21.98], [3.54, 9.164, 23.931], [8.834, 0.411, 21.982], [0.732, 2.167, 23.986], [2.452, 7.454, 16.108], [3.996, 8.514, 15.833], [1.13, 5.637, 18.594], [6.306, 0.418, 22.172], [3.581, 3.913, 21.975], [1.053, 3.916, 22.17], [4.834, 7.416, 23.56], [6.643, 5.632, 13.834], [7.422, 9.167, 22.466], [2.168, 2.167, 22.457], [7.678, 9.11, 20.155], [5.98, 2.166, 23.986], [0.042, 3.89, 18.407], [2.47, 0.463, 18.526], [10.355, 0.365, 18.321], [4.833, 0.415, 23.558], [10.086, 3.915, 23.564], [1.147, 9.274, 18.609], [2.456, 2.256, 20.335], [1.055, 7.415, 22.172], [6.307, 7.417, 22.174], [3.827, 3.906, 19.807], [4.834, 3.916, 23.559], [5.98, 5.665, 23.987], [9.128, 9.487, 14.42], [6.666, 8.889, 18.184], [2.578, 3.862, 18.241], [7.42, 2.167, 22.464], [3.539, 2.164, 23.928], [3.54, 5.667, 23.93], [0.733, 5.665, 23.984], [10.086, 7.415, 23.564], [0.992, 7.228, 14.668], [9.176, 7.45, 19.883], [3.583, 7.412, 21.973], [5.294, 3.986, 18.264], [10.214, 9.217, 20.168], [8.831, 3.914, 21.982], [7.421, 5.667, 22.466], [5.98, 9.168, 23.986], [3.775, 0.367, 19.94], [1.582, 4.245, 14.254], [6.535, 6.93, 11.814], [1.319, 1.895, 16.527], [2.591, 7.367, 18.196], [4.963, 1.98, 19.695], [6.691, 0.268, 14.367], [1.605, 0.212, 14.286], [7.358, 0.462, 18.297], [10.494, 5.26, 14.666], [1.092, 2.111, 18.605], [0.509, 9.08, 13.558], [10.214, 5.682, 20.124], [1.67, 9.587, 16.57], [7.809, 3.964, 18.353], [2.958, 5.832, 13.088], [5.515, 7.296, 15.036], [2.774, 3.754, 15.959], [7.199, 3.254, 12.661], [4.989, 5.687, 20.142], [3.836, 7.4, 10.576], [5.162, 1.686, 14.145], [1.472, 7.128, 12.06]]}, "structure_after_r2SCAN": {"cell_angstrom": [10.5, 10.5, 29.0], "elements": "O O O Si O O Si O O Si Si Si O O Si Si O Si O Si O Si Si Si O O Si O Si O O O Si Si O O Si O O Si O O Si O O O O O O O O O O Si O Si Si O O Si O O O O O O O O Si O O O O Hf Hf O O O O O O O O Hf Hf O O Hf O O O Hf O O O O Hf Hf O O O O Hf O Hf O O O Hf O Hf Hf O O O O O Hf Hf Hf O O O Hf Hf O O Hf O Hf O O O Hf O Hf O O O O Hf O Hf O Dy O O O O O O Zr Zr Dy O O O Dy Dy Dy O O O Dy O", "tags": "011011110011110001000010000011011101011110111101000011001110011110001010212112212221211212111111112222111222212212111221122122111222221121122211111111111111111111111", "positions_angstrom": [[9.99, 1.163, 5.21], [7.096, 1.214, 10.822], [4.02, 0.953, 15.101], [6.334, 0.602, 7.0], [10.28, 8.319, 9.131], [7.49, 8.536, 15.81], [7.004, 2.815, 11.071], [0.313, 9.567, 11.12], [8.33, 4.993, 7.703], [7.31, 4.896, 8.967], [0.154, 1.691, 9.075], [3.566, 7.75, 9.046], [8.159, 9.365, 10.417], [0.692, 2.911, 9.958], [10.016, 8.405, 7.591], [2.273, 7.023, 6.82], [2.165, 5.665, 5.922], [7.908, 9.04, 14.264], [5.89, 4.426, 8.286], [10.462, 2.546, 5.999], [2.137, 4.033, 7.992], [7.879, 7.685, 5.777], [4.355, 3.849, 11.551], [8.198, 4.75, 6.086], [9.816, 9.944, 7.09], [5.176, 10.099, 6.448], [4.969, 8.501, 6.67], [7.59, 0.715, 5.982], [7.527, 3.732, 14.214], [7.123, 6.219, 9.806], [8.616, 7.689, 7.214], [4.219, 3.057, 12.948], [0.197, 6.211, 11.24], [9.583, 8.638, 10.534], [2.608, 6.528, 8.345], [7.837, 3.696, 10.005], [9.007, 10.452, 5.765], [4.823, 5.377, 11.883], [2.927, 4.149, 10.681], [7.829, 0.307, 9.728], [2.83, 9.921, 11.35], [3.49, 7.952, 6.226], [2.481, 0.367, 15.27], [5.446, 3.08, 10.686], [9.248, 1.034, 9.485], [6.742, 2.659, 15.233], [8.546, 9.016, 5.013], [9.352, 7.2, 11.218], [6.987, 0.029, 8.365], [0.841, 7.789, 6.869], [8.214, 6.169, 5.243], [1.482, 3.083, 5.639], [3.498, 8.02, 13.072], [3.959, 8.813, 11.764], [6.249, 7.796, 5.932], [5.566, 3.624, 6.887], [1.664, 4.15, 9.574], [7.176, 7.858, 13.424], [1.312, 0.591, 9.272], [2.477, 4.132, 6.407], [10.492, 2.224, 7.582], [9.098, 3.879, 14.647], [5.459, 9.267, 11.702], [2.47, 8.949, 9.044], [10.464, 5.236, 12.471], [5.664, 2.043, 7.2], [4.088, 3.887, 6.259], [4.992, 8.235, 8.259], [1.709, 9.833, 10.171], [6.736, 4.058, 5.839], [0.66, 5.408, 9.891], [9.41, 3.754, 5.656], [4.133, 0.151, 21.439], [9.476, 0.18, 19.282], [2.72, 5.408, 21.924], [3.945, 5.712, 14.848], [3.008, 8.812, 19.761], [9.341, 1.909, 23.403], [9.343, 8.905, 23.404], [0.651, 7.257, 17.867], [1.605, 0.158, 21.638], [6.856, 3.659, 21.639], [1.284, 8.909, 23.45], [7.048, 5.367, 18.338], [10.637, 0.157, 23.03], [10.681, 1.848, 19.656], [5.911, 6.905, 17.66], [2.722, 8.908, 21.924], [3.042, 5.394, 19.719], [9.342, 5.409, 23.406], [1.537, 5.306, 16.143], [9.658, 3.634, 19.362], [8.124, 2.0, 19.637], [8.388, 6.982, 17.897], [8.267, 5.336, 19.887], [5.47, 9.034, 18.937], [4.401, 7.145, 19.235], [7.122, 2.138, 17.752], [9.385, 7.152, 21.446], [4.091, 8.906, 23.397], [9.385, 0.153, 21.447], [1.283, 1.909, 23.451], [2.884, 7.279, 15.628], [4.466, 8.299, 15.566], [1.663, 5.361, 18.11], [6.857, 0.16, 21.638], [4.132, 3.655, 21.44], [1.604, 3.658, 21.636], [5.385, 7.158, 23.025], [6.852, 5.163, 14.037], [7.973, 8.909, 21.931], [2.72, 1.909, 21.923], [8.212, 8.889, 19.674], [6.531, 1.908, 23.452], [0.555, 3.605, 17.899], [2.994, 0.18, 17.968], [10.868, 0.169, 17.8], [5.384, 0.157, 23.024], [10.637, 3.657, 23.03], [1.627, 9.059, 18.113], [3.041, 1.98, 19.802], [1.606, 7.157, 21.637], [6.858, 7.159, 21.64], [4.382, 3.646, 19.259], [5.385, 3.658, 23.024], [6.532, 5.407, 23.452], [9.465, 9.012, 13.997], [7.192, 8.679, 17.788], [3.104, 3.638, 17.731], [7.972, 1.909, 21.93], [4.09, 1.906, 23.394], [4.092, 5.409, 23.395], [1.285, 5.407, 23.45], [10.637, 7.157, 23.029], [1.292, 6.896, 14.27], [9.738, 7.205, 19.368], [4.134, 7.154, 21.439], [5.821, 3.809, 17.75], [10.727, 9.012, 19.645], [9.382, 3.656, 21.447], [7.972, 5.409, 21.932], [6.531, 8.91, 23.451], [4.314, 0.12, 19.372], [1.873, 4.074, 13.828], [6.37, 7.055, 11.578], [1.868, 1.72, 16.054], [3.108, 7.065, 17.701], [5.496, 1.665, 18.913], [7.223, -0.056, 14.024], [1.863, 0.183, 13.836], [7.885, 0.201, 17.755], [10.784, 4.978, 14.489], [1.645, 1.882, 18.104], [0.926, 8.88, 13.316], [10.745, 5.417, 19.598], [2.02, 9.348, 15.98], [8.346, 3.764, 17.757], [2.785, 5.906, 12.71], [5.902, 6.964, 14.965], [3.323, 3.446, 15.234], [7.281, 2.964, 12.675], [5.531, 5.435, 19.692], [3.968, 7.546, 10.601], [5.694, 1.272, 13.725], [1.409, 7.218, 11.553]]}, "notes_on_the_results": {"known_limit": "Where our DFT code holds a lanthanide's 4f shell in the core, it uses pslibrary's PAW files with an added f projector. That projector was set by agreement with VASP, so a repeat in VASP isn't wholly independent. "}, "run_times": ["melt and quench of 2 cells with the learned potential PET-MAD, 64 runs (165 atoms): 3,005 to 5,240 s each on 4 vCPUs (AMD EPYC).", "r²SCAN relaxation in our DFT code, 128 runs (165 atoms): 149 to 958 s each on 16 vCPUs (AMD EPYC, Intel Xeon).", "HSE06 single point in our DFT code, 4 runs (165 atoms): 611 to 1,019 s each on 16 vCPUs (AMD EPYC, Intel Xeon)."]}